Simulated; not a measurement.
{"material": "amorphous Hf₀.₈Y₀.₂O₁.₉ on GaN", "family": "amorphous insulators on GaN and silicon carbide", "design": {"channel": "GaN", "host": "Hf", "guest": "Y", "share": 0.2, "nitrogen": 0}, "what": "one periodic stack of amorphous Hf₀.₈Y₀.₂O₁.₉ and GaN(0001), with two interfaces", "formula": "Ga120Hf32Y8H18N120O85", "method": "Quenched from the melt with the learned potential PET-MAD, and partly relaxed in r²SCAN with the channel's inner planes held. The barriers use this stack's line-up, HSE06 edges for the channel, and dielectric-dependent PBE0 edges for the vibrating glass. The channel is two mirrored halves, whose backs are capped with hydrogen and face each other across a gap.", "check_against_measurements": {"summary": "Barriers for holes were compared with 18 photoemission values from three groups, mostly of simple oxides on GaN. A change of insulator within one group's values was 0.63 eV off, against 1.03 eV for predicting no change, but among the metal oxides alone it was hardly better than predicting no change. Barriers for electrons failed the same check (1.6 eV off, no better than no change), and oxynitrides, the interface's own dipole and the other properties are unchecked.", "properties": {"barrier for holes": {"bar": "missed, with an error in a change of 0.63 eV, where 0.5 was allowed and predicting no change gives 1.03", "least_change_taken_as_resolved": "0.65 eV"}}, "failed": {"barrier for electrons": "an error in a change of 1.63 eV, against a bar of 0.50 and 1.60 for predicting no change"}}, "known_limit": "Against 12 measured cases on GaN and SiC, ten of this method's conduction edges were within about 0.8 eV, as often high as low. MgO's was about 3 eV too low, and that of an oxide of Al and Ti 1.5 eV too high. So a change in the barrier for electrons between insulators was no better than predicting none.", "caveats": ["By our own rule, a cell is partly crystallised if its cations' strongest Bragg peak is over half a perfect crystal's. Glassy ones have 0.15 to 0.4 of it, and some lie between.", "The hybrid's gaps of these glasses can miss those of real films by about 2 eV either way. Silica's is 9.9 eV against a measured 8.9 (Afanas'ev and Stesmans, 2000), and MgO's barriers on GaN are 2.3 eV for holes and 0.1 for electrons, against a measured 1.2 and 2.8 (Supardan and colleagues, 2019)."], "against_photoemission": "This very pair wasn't compared. In the check's HfO₂ on GaN, the barrier for holes is 0.31 eV above the median of 2 series of measurements (whose values span 1.3 eV). This design may miss by another amount.", "quench_ps": 13.8, "partly_crystallised": false, "strongest_bragg_peak_of_the_cations": 0.181, "barriers_ev": {"electrons": 1.67, "holes": 1.451}, "r2scan_gap_at_one_k_point_ev": 2.218, "largest_force_left_ev_angstrom": 0.074, "structure_from_learned_potential": {"lattice_angstrom": [[9.567, 5.524, 0.0], [-9.567, 5.524, 0.0], [0.0, 0.0, 46.444]], "sites_fractional": [["Ga", 0.0008, 0.5017, 0.606], ["Ga", 0.1751, 0.8333, 0.6019], ["Ga", 0.004, 0.0042, 0.6018], ["Ga", 0.1702, 0.3413, 0.6036], ["Ga", 0.3385, 0.67, 0.6051], ["Ga", 0.3371, 0.1728, 0.6029], ["Ga", 0.5061, 0.5077, 0.602], ["Ga", 0.6732, 0.8418, 0.6017], ["Ga", 0.5022, 0.003, 0.6061], ["Ga", 0.669, 0.3351, 0.6064], ["Ga", 0.8389, 0.6719, 0.6039], ["Ga", 0.8408, 0.1706, 0.6059], ["N", 0.1694, 0.6634, 0.5905], ["N", 0.3376, 0.0051, 0.5901], ["N", 0.1699, 0.1726, 0.5903], ["N", 0.3379, 0.5057, 0.5895], ["N", 0.5027, 0.8384, 0.5905], ["N", 0.5066, 0.339, 0.5902], ["N", 0.6744, 0.6739, 0.5898], ["N", 0.8393, 0.0068, 0.5892], ["N", 0.6719, 0.1696, 0.5923], ["N", 0.8342, 0.5016, 0.5912], ["N", 0.0071, 0.8372, 0.5899], ["N", 0.0018, 0.3375, 0.5907], ["Ga", 0.1667, 0.6648, 0.5483], ["Ga", 0.3346, 0.001, 0.5481], ["Ga", 0.1674, 0.1679, 0.548], ["Ga", 0.3336, 0.501, 0.5479], ["Ga", 0.4995, 0.8341, 0.5484], ["Ga", 0.5018, 0.3342, 0.5482], ["Ga", 0.668, 0.6676, 0.5478], ["Ga", 0.8341, 0.0017, 0.5476], ["Ga", 0.6675, 0.1671, 0.5494], ["Ga", 0.8333, 0.4995, 0.5489], ["Ga", 0.0006, 0.8334, 0.5479], ["Ga", 0.9998, 0.3338, 0.5487], ["N", 0.0, 0.5, 0.5344], ["N", 0.1667, 0.8333, 0.5344], ["N", 0.0, 0.0, 0.5344], ["N", 0.1667, 0.3333, 0.5344], ["N", 0.3333, 0.6667, 0.5344], ["N", 0.3333, 0.1667, 0.5344], ["N", 0.5, 0.5, 0.5344], ["N", 0.6667, 0.8333, 0.5344], ["N", 0.5, 0.0, 0.5344], ["N", 0.6667, 0.3333, 0.5344], ["N", 0.8333, 0.6667, 0.5344], ["N", 0.8333, 0.1667, 0.5344], ["Ga", 0.0, 0.5, 0.4923], ["Ga", 0.1667, 0.8333, 0.4923], ["Ga", 0.0, 0.0, 0.4923], ["Ga", 0.1667, 0.3333, 0.4923], ["Ga", 0.3333, 0.6667, 0.4923], ["Ga", 0.3333, 0.1667, 0.4923], ["Ga", 0.5, 0.5, 0.4923], ["Ga", 0.6667, 0.8333, 0.4923], ["Ga", 0.5, 0.0, 0.4923], ["Ga", 0.6667, 0.3333, 0.4923], ["Ga", 0.8333, 0.6667, 0.4923], ["Ga", 0.8333, 0.1667, 0.4923], ["N", 0.1667, 0.6667, 0.4785], ["N", 0.3333, 1.0, 0.4785], ["N", 0.1667, 0.1667, 0.4785], ["N", 0.3333, 0.5, 0.4785], ["N", 0.5, 0.8333, 0.4785], ["N", 0.5, 0.3333, 0.4785], ["N", 0.6667, 0.6667, 0.4785], ["N", 0.8333, 1.0, 0.4785], ["N", 0.6667, 0.1667, 0.4785], ["N", 0.8333, 0.5, 0.4785], ["N", 0.0, 0.8333, 0.4785], ["N", 1.0, 0.3333, 0.4785], ["Ga", 0.1667, 0.6667, 0.4364], ["Ga", 0.3333, 1.0, 0.4364], ["Ga", 0.1667, 0.1667, 0.4364], ["Ga", 0.3333, 0.5, 0.4364], ["Ga", 0.5, 0.8333, 0.4364], ["Ga", 0.5, 0.3333, 0.4364], ["Ga", 0.6667, 0.6667, 0.4364], ["Ga", 0.8333, 1.0, 0.4364], ["Ga", 0.6667, 0.1667, 0.4364], ["Ga", 0.8333, 0.5, 0.4364], ["Ga", 0.0, 0.8333, 0.4364], ["Ga", 1.0, 0.3333, 0.4364], ["N", 0.0, 0.5, 0.4226], ["N", 0.1667, 0.8333, 0.4226], ["N", 0.0, 0.0, 0.4226], ["N", 0.1667, 0.3333, 0.4226], ["N", 0.3333, 0.6667, 0.4226], ["N", 0.3333, 0.1667, 0.4226], ["N", 0.5, 0.5, 0.4226], ["N", 0.6667, 0.8333, 0.4226], ["N", 0.5, 0.0, 0.4226], ["N", 0.6667, 0.3333, 0.4226], ["N", 0.8333, 0.6667, 0.4226], ["N", 0.8333, 0.1667, 0.4226], ["Ga", 0.0, 0.5, 0.3804], ["Ga", 0.1667, 0.8333, 0.3804], ["Ga", 0.0, 0.0, 0.3804], ["Ga", 0.1667, 0.3333, 0.3804], ["Ga", 0.3333, 0.6667, 0.3804], ["Ga", 0.3333, 0.1667, 0.3804], ["Ga", 0.5, 0.5, 0.3804], ["Ga", 0.6667, 0.8333, 0.3804], ["Ga", 0.5, 0.0, 0.3804], ["Ga", 0.6667, 0.3333, 0.3804], ["Ga", 0.8333, 0.6667, 0.3804], ["Ga", 0.8333, 0.1667, 0.3804], ["N", 0.1667, 0.6667, 0.3667], ["N", 0.3333, 1.0, 0.3667], ["N", 0.1667, 0.1667, 0.3667], ["N", 0.3333, 0.5, 0.3667], ["N", 0.5, 0.8333, 0.3667], ["N", 0.5, 0.3333, 0.3667], ["N", 0.6667, 0.6667, 0.3667], ["N", 0.8333, 1.0, 0.3667], ["N", 0.6667, 0.1667, 0.3667], ["N", 0.8333, 0.5, 0.3667], ["N", 0.0, 0.8333, 0.3667], ["N", 1.0, 0.3333, 0.3667], ["H", 0.3333, 1.0, 0.3447], ["H", 0.1667, 0.1667, 0.3447], ["H", 0.3333, 0.5, 0.3447], ["H", 0.5, 0.8333, 0.3447], ["H", 0.6667, 0.6667, 0.3447], ["H", 0.6667, 0.1667, 0.3447], ["H", 0.8333, 0.5, 0.3447], ["H", 0.0, 0.8333, 0.3447], ["H", 1.0, 0.3333, 0.3447], ["Ga", 0.0033, 0.4985, 0.9993], ["Ga", 0.1668, 0.8286, 0.0002], ["Ga", 0.0032, 0.9934, 0.0009], ["Ga", 0.1715, 0.3325, 0.9996], ["Ga", 0.3363, 0.6686, 0.9989], ["Ga", 0.3353, 0.166, 0.9979], ["Ga", 0.5017, 0.4945, 0.9981], ["Ga", 0.6666, 0.8305, 0.9989], ["Ga", 0.5034, 0.0006, 0.0001], ["Ga", 0.6695, 0.3297, 0.001], ["Ga", 0.8324, 0.6632, 0.0017], ["Ga", 0.8386, 0.1643, 0.0009], ["N", 0.1691, 0.6653, 0.0141], ["N", 0.3332, 0.999, 0.0129], ["N", 0.1682, 0.164, 0.0128], ["N", 0.3384, 0.5002, 0.0129], ["N", 0.5024, 0.8332, 0.0132], ["N", 0.501, 0.3288, 0.0135], ["N", 0.6643, 0.663, 0.0132], ["N", 0.8362, 0.9955, 0.0138], ["N", 0.6719, 0.1654, 0.0143], ["N", 0.8359, 0.4974, 0.014], ["N", 0.0003, 0.828, 0.0146], ["N", 0.0046, 0.3314, 0.0137], ["Ga", 0.1672, 0.6665, 0.0557], ["Ga", 0.3333, 0.0004, 0.0553], ["Ga", 0.1674, 0.1667, 0.0554], ["Ga", 0.3344, 0.5005, 0.0552], ["Ga", 0.5003, 0.8332, 0.0554], ["Ga", 0.4996, 0.3327, 0.0555], ["Ga", 0.6655, 0.666, 0.0555], ["Ga", 0.8334, 0.9991, 0.0558], ["Ga", 0.6673, 0.1664, 0.056], ["Ga", 0.8341, 0.4995, 0.0559], ["Ga", 0.0004, 0.8327, 0.0563], ["Ga", 0.001, 0.3334, 0.0557], ["N", 0.0, 0.5, 0.0697], ["N", 0.1667, 0.8333, 0.0697], ["N", 0.0, 0.0, 0.0697], ["N", 0.1667, 0.3333, 0.0697], ["N", 0.3333, 0.6667, 0.0697], ["N", 0.3333, 0.1667, 0.0697], ["N", 0.5, 0.5, 0.0697], ["N", 0.6667, 0.8333, 0.0697], ["N", 0.5, 0.0, 0.0697], ["N", 0.6667, 0.3333, 0.0697], ["N", 0.8333, 0.6667, 0.0697], ["N", 0.8333, 0.1667, 0.0697], ["Ga", 0.0, 0.5, 0.1118], ["Ga", 0.1667, 0.8333, 0.1118], ["Ga", 0.0, 0.0, 0.1118], ["Ga", 0.1667, 0.3333, 0.1118], ["Ga", 0.3333, 0.6667, 0.1118], ["Ga", 0.3333, 0.1667, 0.1118], ["Ga", 0.5, 0.5, 0.1118], ["Ga", 0.6667, 0.8333, 0.1118], ["Ga", 0.5, 0.0, 0.1118], ["Ga", 0.6667, 0.3333, 0.1118], ["Ga", 0.8333, 0.6667, 0.1118], ["Ga", 0.8333, 0.1667, 0.1118], ["N", 0.1667, 0.6667, 0.1256], ["N", 0.3333, 1.0, 0.1256], ["N", 0.1667, 0.1667, 0.1256], ["N", 0.3333, 0.5, 0.1256], ["N", 0.5, 0.8333, 0.1256], ["N", 0.5, 0.3333, 0.1256], ["N", 0.6667, 0.6667, 0.1256], ["N", 0.8333, 1.0, 0.1256], ["N", 0.6667, 0.1667, 0.1256], ["N", 0.8333, 0.5, 0.1256], ["N", 0.0, 0.8333, 0.1256], ["N", 1.0, 0.3333, 0.1256], ["Ga", 0.1667, 0.6667, 0.1678], ["Ga", 0.3333, 1.0, 0.1678], ["Ga", 0.1667, 0.1667, 0.1678], ["Ga", 0.3333, 0.5, 0.1678], ["Ga", 0.5, 0.8333, 0.1678], ["Ga", 0.5, 0.3333, 0.1678], ["Ga", 0.6667, 0.6667, 0.1678], ["Ga", 0.8333, 1.0, 0.1678], ["Ga", 0.6667, 0.1667, 0.1678], ["Ga", 0.8333, 0.5, 0.1678], ["Ga", 0.0, 0.8333, 0.1678], ["Ga", 1.0, 0.3333, 0.1678], ["N", 0.0, 0.5, 0.1815], ["N", 0.1667, 0.8333, 0.1815], ["N", 0.0, 0.0, 0.1815], ["N", 0.1667, 0.3333, 0.1815], ["N", 0.3333, 0.6667, 0.1815], ["N", 0.3333, 0.1667, 0.1815], ["N", 0.5, 0.5, 0.1815], ["N", 0.6667, 0.8333, 0.1815], ["N", 0.5, 0.0, 0.1815], ["N", 0.6667, 0.3333, 0.1815], ["N", 0.8333, 0.6667, 0.1815], ["N", 0.8333, 0.1667, 0.1815], ["Ga", 0.0, 0.5, 0.2237], ["Ga", 0.1667, 0.8333, 0.2237], ["Ga", 0.0, 0.0, 0.2237], ["Ga", 0.1667, 0.3333, 0.2237], ["Ga", 0.3333, 0.6667, 0.2237], ["Ga", 0.3333, 0.1667, 0.2237], ["Ga", 0.5, 0.5, 0.2237], ["Ga", 0.6667, 0.8333, 0.2237], ["Ga", 0.5, 0.0, 0.2237], ["Ga", 0.6667, 0.3333, 0.2237], ["Ga", 0.8333, 0.6667, 0.2237], ["Ga", 0.8333, 0.1667, 0.2237], ["N", 0.1667, 0.6667, 0.2375], ["N", 0.3333, 1.0, 0.2375], ["N", 0.1667, 0.1667, 0.2375], ["N", 0.3333, 0.5, 0.2375], ["N", 0.5, 0.8333, 0.2375], ["N", 0.5, 0.3333, 0.2375], ["N", 0.6667, 0.6667, 0.2375], ["N", 0.8333, 1.0, 0.2375], ["N", 0.6667, 0.1667, 0.2375], ["N", 0.8333, 0.5, 0.2375], ["N", 0.0, 0.8333, 0.2375], ["N", 1.0, 0.3333, 0.2375], ["H", 0.3333, 1.0, 0.2594], ["H", 0.1667, 0.1667, 0.2594], ["H", 0.3333, 0.5, 0.2594], ["H", 0.5, 0.8333, 0.2594], ["H", 0.6667, 0.6667, 0.2594], ["H", 0.6667, 0.1667, 0.2594], ["H", 0.8333, 0.5, 0.2594], ["H", 0.0, 0.8333, 0.2594], ["H", 1.0, 0.3333, 0.2594], ["O", 0.9919, 0.9833, 0.6423], ["Hf", 0.8246, 0.5012, 0.67], ["O", 0.0267, 0.4156, 0.9053], ["O", 0.5326, 0.0865, 0.7858], ["O", 0.8408, 0.147, 0.9609], ["O", 0.8888, 0.8828, 0.9076], ["Hf", 0.8511, 0.9983, 0.6686], ["O", 0.8834, 0.6042, 0.9116], ["O", 0.8228, 0.0976, 0.9047], ["O", 0.9911, 0.9613, 0.9603], ["Hf", 0.9002, 0.4687, 0.884], ["Hf", 0.0043, 0.0406, 0.8162], ["O", 0.3246, 0.667, 0.9595], ["O", 0.3885, 0.7361, 0.7442], ["O", 0.0957, 0.6368, 0.7516], ["Hf", 0.7687, 0.7694, 0.7812], ["Hf", 0.5328, 0.7039, 0.6666], ["O", 0.4423, 0.5357, 0.6951], ["Hf", 0.1827, 0.5036, 0.9399], ["O", 0.185, 0.2439, 0.6924], ["Hf", 0.4784, 0.8986, 0.8689], ["O", 0.4929, 0.8243, 0.6939], ["O", 0.4736, 0.4135, 0.8495], ["O", 0.3657, 0.6935, 0.6451], ["O", 0.2014, 0.074, 0.8272], ["O", 0.9752, 0.4837, 0.6459], ["O", 0.1855, 0.3663, 0.6429], ["O", 0.757, 0.4502, 0.8518], ["O", 0.7316, 0.5989, 0.8042], ["O", 0.8955, 0.1382, 0.7014], ["Hf", 0.1013, 0.8018, 0.7717], ["O", 0.3271, 0.1717, 0.9574], ["O", 0.3529, 0.2052, 0.6423], ["O", 0.1241, 0.2576, 0.8054], ["O", 0.9753, 0.0871, 0.8575], ["O", 0.8331, 0.3725, 0.792], ["O", 0.6822, 0.3331, 0.9606], ["Hf", 0.1937, 0.7024, 0.8311], ["O", 0.5257, 0.1952, 0.8404], ["Hf", 0.8344, 0.7488, 0.7167], ["Hf", 0.5432, 0.3188, 0.8741], ["O", 0.7123, 0.8145, 0.6939], ["O", 0.0086, 0.3487, 0.7508], ["O", 0.3363, 0.4555, 0.7553], ["Hf", 0.9888, 0.348, 0.8084], ["O", 0.5097, 0.0271, 0.9613], ["Y", 0.2888, 0.7754, 0.68], ["O", 0.2474, 0.994, 0.6844], ["O", 0.8269, 0.9062, 0.7446], ["O", 0.6021, 0.8192, 0.8818], ["Hf", 0.2202, 0.5549, 0.7426], ["Hf", 0.7964, 0.8747, 0.8683], ["O", 0.0211, 0.4897, 0.9608], ["Hf", 0.4775, 0.1555, 0.67], ["Y", 0.6817, 0.1614, 0.9334], ["Hf", 0.469, 0.1441, 0.7492], ["O", 0.6859, 0.0347, 0.7476], ["O", 0.1881, 0.555, 0.7006], ["Hf", 0.1831, 0.0894, 0.715], ["O", 0.9509, 0.3318, 0.8515], ["Hf", 0.5905, 0.8284, 0.7338], ["O", 0.6242, 0.3591, 0.7513], ["O", 0.5936, 0.9876, 0.8352], ["Hf", 0.5231, 0.4536, 0.7245], ["Y", 0.3364, 0.9993, 0.9342], ["O", 0.9787, 0.7041, 0.693], ["Hf", 0.9908, 0.7953, 0.9344], ["Y", 0.637, 0.3654, 0.8061], ["Y", 0.8712, 0.4624, 0.7458], ["Y", 0.476, 0.5828, 0.8744], ["Hf", 0.0487, 0.8529, 0.6628], ["O", 0.2438, 0.9827, 0.7479], ["O", 0.0943, 0.1386, 0.7505], ["O", 0.6873, 0.8597, 0.6416], ["O", 0.3166, 0.4837, 0.9092], ["O", 0.1529, 0.8309, 0.9603], ["O", 0.8237, 0.6552, 0.9613], ["O", 0.7874, 0.8932, 0.8195], ["O", 0.5016, 0.5315, 0.6414], ["O", 0.1407, 0.202, 0.9047], ["O", 0.3462, 0.6932, 0.8561], ["Hf", 0.6605, 0.9979, 0.7956], ["O", 0.8703, 0.4032, 0.6999], ["O", 0.9862, 0.9433, 0.697], ["O", 0.3711, 0.1876, 0.8989], ["O", 0.5039, 0.017, 0.903], ["O", 0.0307, 0.6337, 0.8601], ["O", 0.872, 0.1278, 0.7922], ["O", 0.1544, 0.5349, 0.8067], ["O", 0.5454, 0.4573, 0.9061], ["O", 0.1775, 0.8111, 0.6415], ["O", 0.3604, 0.2468, 0.7367], ["O", 0.4776, 0.3238, 0.6893], ["Y", 0.0249, 0.3524, 0.6771], ["O", 0.5121, 0.4648, 0.9585], ["Hf", 0.9986, 0.236, 0.8863], ["O", 0.7065, 0.3369, 0.9039], ["Hf", 0.8441, 0.9852, 0.9407], ["O", 0.8726, 0.1618, 0.6452], ["O", 0.6632, 0.3322, 0.6477], ["O", 0.3074, 0.9132, 0.8521], ["O", 0.6819, 0.8438, 0.9592], ["O", 0.4832, 0.0143, 0.645], ["Hf", 0.2624, 0.2764, 0.7748], ["Hf", 0.6924, 0.4863, 0.9371], ["Hf", 0.3446, 0.3628, 0.6652], ["O", 0.6035, 0.8111, 0.78], ["O", 0.7141, 0.5469, 0.7021], ["O", 0.5086, 0.1085, 0.7101], ["O", 0.8919, 0.692, 0.753], ["O", 0.0166, 0.6893, 0.8083], ["O", 0.2025, 0.3513, 0.9591], ["O", 0.973, 0.8646, 0.8501], ["Hf", 0.3666, 0.0486, 0.8176], ["O", 0.2729, 0.853, 0.798], ["O", 0.8658, 0.6805, 0.6437], ["Y", 0.1571, 0.0386, 0.8761], ["O", 0.6353, 0.656, 0.7427], ["Hf", 0.3418, 0.3276, 0.9291], ["Hf", 0.9036, 0.1325, 0.7444], ["Hf", 0.8707, 0.6605, 0.8388], ["O", 0.7154, 0.6746, 0.8623], ["O", 0.1477, 0.8913, 0.9065], ["O", 0.9872, 0.8989, 0.7872], ["O", 0.4066, 0.2293, 0.79]]}, "structure_after_r2scan": {"lattice_angstrom": [[9.567, 5.524, 0.0], [-9.567, 5.524, 0.0], [0.0, 0.0, 46.444]], "sites_fractional": [["Ga", 0.9976, 0.4999, 0.6063], ["Ga", 0.1719, 0.8317, 0.6024], ["Ga", 0.0006, 0.0024, 0.6021], ["Ga", 0.167, 0.3398, 0.6038], ["Ga", 0.3354, 0.6677, 0.6049], ["Ga", 0.3337, 0.1709, 0.603], ["Ga", 0.5029, 0.5053, 0.6023], ["Ga", 0.6696, 0.8395, 0.6019], ["Ga", 0.4992, 0.0018, 0.6061], ["Ga", 0.6654, 0.333, 0.6067], ["Ga", 0.836, 0.67, 0.6041], ["Ga", 0.8372, 0.1684, 0.6059], ["N", 0.1665, 0.662, 0.5907], ["N", 0.3344, 0.0034, 0.5902], ["N", 0.1665, 0.1709, 0.5903], ["N", 0.3351, 0.5036, 0.5895], ["N", 0.4997, 0.8367, 0.5906], ["N", 0.5036, 0.337, 0.5903], ["N", 0.6713, 0.672, 0.5899], ["N", 0.8361, 0.0045, 0.5893], ["N", 0.6689, 0.1681, 0.5923], ["N", 0.8315, 0.4999, 0.5914], ["N", 0.0043, 0.8357, 0.5901], ["N", 0.9987, 0.3358, 0.5908], ["Ga", 0.1663, 0.6648, 0.5485], ["Ga", 0.334, 0.0006, 0.5483], ["Ga", 0.1669, 0.1677, 0.5481], ["Ga", 0.3332, 0.5007, 0.548], ["Ga", 0.4992, 0.834, 0.5485], ["Ga", 0.5015, 0.334, 0.5483], ["Ga", 0.6677, 0.6673, 0.5479], ["Ga", 0.8338, 0.0014, 0.5477], ["Ga", 0.6671, 0.167, 0.5494], ["Ga", 0.8329, 0.4993, 0.549], ["Ga", 0.0005, 0.8333, 0.548], ["Ga", 0.9994, 0.3337, 0.5488], ["N", 0.0, 0.5, 0.5344], ["N", 0.1667, 0.8333, 0.5344], ["N", 0.0, 0.0, 0.5344], ["N", 0.1667, 0.3333, 0.5344], ["N", 0.3333, 0.6667, 0.5344], ["N", 0.3333, 0.1667, 0.5344], ["N", 0.5, 0.5, 0.5344], ["N", 0.6667, 0.8333, 0.5344], ["N", 0.5, 0.0, 0.5344], ["N", 0.6667, 0.3333, 0.5344], ["N", 0.8333, 0.6667, 0.5344], ["N", 0.8333, 0.1667, 0.5344], ["Ga", 0.0, 0.5, 0.4923], ["Ga", 0.1667, 0.8333, 0.4923], ["Ga", 0.0, 0.0, 0.4923], ["Ga", 0.1667, 0.3333, 0.4923], ["Ga", 0.3333, 0.6667, 0.4923], ["Ga", 0.3333, 0.1667, 0.4923], ["Ga", 0.5, 0.5, 0.4923], ["Ga", 0.6667, 0.8333, 0.4923], ["Ga", 0.5, 0.0, 0.4923], ["Ga", 0.6667, 0.3333, 0.4923], ["Ga", 0.8333, 0.6667, 0.4923], ["Ga", 0.8333, 0.1667, 0.4923], ["N", 0.1667, 0.6667, 0.4785], ["N", 0.3333, 1.0, 0.4785], ["N", 0.1667, 0.1667, 0.4785], ["N", 0.3333, 0.5, 0.4785], ["N", 0.5, 0.8333, 0.4785], ["N", 0.5, 0.3333, 0.4785], ["N", 0.6667, 0.6667, 0.4785], ["N", 0.8333, 1.0, 0.4785], ["N", 0.6667, 0.1667, 0.4785], ["N", 0.8333, 0.5, 0.4785], ["N", 0.0, 0.8333, 0.4785], ["N", 1.0, 0.3333, 0.4785], ["Ga", 0.1667, 0.6667, 0.4364], ["Ga", 0.3333, 1.0, 0.4364], ["Ga", 0.1667, 0.1667, 0.4364], ["Ga", 0.3333, 0.5, 0.4364], ["Ga", 0.5, 0.8333, 0.4364], ["Ga", 0.5, 0.3333, 0.4364], ["Ga", 0.6667, 0.6667, 0.4364], ["Ga", 0.8333, 1.0, 0.4364], ["Ga", 0.6667, 0.1667, 0.4364], ["Ga", 0.8333, 0.5, 0.4364], ["Ga", 0.0, 0.8333, 0.4364], ["Ga", 1.0, 0.3333, 0.4364], ["N", 0.0, 0.5, 0.4226], ["N", 0.1667, 0.8333, 0.4226], ["N", 0.0, 0.0, 0.4226], ["N", 0.1667, 0.3333, 0.4226], ["N", 0.3333, 0.6667, 0.4226], ["N", 0.3333, 0.1667, 0.4226], ["N", 0.5, 0.5, 0.4226], ["N", 0.6667, 0.8333, 0.4226], ["N", 0.5, 0.0, 0.4226], ["N", 0.6667, 0.3333, 0.4226], ["N", 0.8333, 0.6667, 0.4226], ["N", 0.8333, 0.1667, 0.4226], ["Ga", 0.0, 0.5, 0.3804], ["Ga", 0.1667, 0.8333, 0.3804], ["Ga", 0.0, 0.0, 0.3804], ["Ga", 0.1667, 0.3333, 0.3804], ["Ga", 0.3333, 0.6667, 0.3804], ["Ga", 0.3333, 0.1667, 0.3804], ["Ga", 0.5, 0.5, 0.3804], ["Ga", 0.6667, 0.8333, 0.3804], ["Ga", 0.5, 0.0, 0.3804], ["Ga", 0.6667, 0.3333, 0.3804], ["Ga", 0.8333, 0.6667, 0.3804], ["Ga", 0.8333, 0.1667, 0.3804], ["N", 0.1667, 0.6667, 0.3667], ["N", 0.3333, 1.0, 0.3667], ["N", 0.1667, 0.1667, 0.3667], ["N", 0.3333, 0.5, 0.3667], ["N", 0.5, 0.8333, 0.3667], ["N", 0.5, 0.3333, 0.3667], ["N", 0.6667, 0.6667, 0.3667], ["N", 0.8333, 1.0, 0.3667], ["N", 0.6667, 0.1667, 0.3667], ["N", 0.8333, 0.5, 0.3667], ["N", 0.0, 0.8333, 0.3667], ["N", 1.0, 0.3333, 0.3667], ["H", 0.3333, 1.0, 0.3447], ["H", 0.1667, 0.1667, 0.3447], ["H", 0.3333, 0.5, 0.3447], ["H", 0.5, 0.8333, 0.3447], ["H", 0.6667, 0.6667, 0.3447], ["H", 0.6667, 0.1667, 0.3447], ["H", 0.8333, 0.5, 0.3447], ["H", 0.0, 0.8333, 0.3447], ["H", 1.0, 0.3333, 0.3447], ["Ga", 0.0003, 0.4984, 0.9998], ["Ga", 0.163, 0.8284, 0.0002], ["Ga", 0.9996, 0.9939, 0.0009], ["Ga", 0.1683, 0.3326, 0.9998], ["Ga", 0.3326, 0.6682, 0.9988], ["Ga", 0.3323, 0.1665, 0.9982], ["Ga", 0.4987, 0.4949, 0.9984], ["Ga", 0.663, 0.8303, 0.9994], ["Ga", 0.5, 0.0011, 0.0001], ["Ga", 0.6668, 0.3304, 0.001], ["Ga", 0.8293, 0.6634, 0.0018], ["Ga", 0.8353, 0.1648, 0.0009], ["N", 0.1662, 0.6657, 0.0142], ["N", 0.33, 0.999, 0.013], ["N", 0.1652, 0.1643, 0.0129], ["N", 0.3354, 0.5004, 0.0129], ["N", 0.4989, 0.8334, 0.0132], ["N", 0.4986, 0.3293, 0.0136], ["N", 0.6616, 0.6632, 0.0135], ["N", 0.8332, 0.9959, 0.0139], ["N", 0.669, 0.1658, 0.0142], ["N", 0.8333, 0.4981, 0.0141], ["N", 0.9974, 0.8286, 0.0146], ["N", 0.0018, 0.3312, 0.0138], ["Ga", 0.1669, 0.6667, 0.0557], ["Ga", 0.3328, 0.0002, 0.0553], ["Ga", 0.1669, 0.1667, 0.0555], ["Ga", 0.3342, 0.5006, 0.0552], ["Ga", 0.4996, 0.8332, 0.0554], ["Ga", 0.4995, 0.3328, 0.0555], ["Ga", 0.6652, 0.6661, 0.0556], ["Ga", 0.8331, 0.9993, 0.0558], ["Ga", 0.667, 0.1665, 0.056], ["Ga", 0.8338, 0.4997, 0.056], ["Ga", 0.0, 0.8327, 0.0563], ["Ga", 0.0006, 0.3332, 0.0557], ["N", 0.0, 0.5, 0.0697], ["N", 0.1667, 0.8333, 0.0697], ["N", 0.0, 0.0, 0.0697], ["N", 0.1667, 0.3333, 0.0697], ["N", 0.3333, 0.6667, 0.0697], ["N", 0.3333, 0.1667, 0.0697], ["N", 0.5, 0.5, 0.0697], ["N", 0.6667, 0.8333, 0.0697], ["N", 0.5, 0.0, 0.0697], ["N", 0.6667, 0.3333, 0.0697], ["N", 0.8333, 0.6667, 0.0697], ["N", 0.8333, 0.1667, 0.0697], ["Ga", 0.0, 0.5, 0.1118], ["Ga", 0.1667, 0.8333, 0.1118], ["Ga", 0.0, 0.0, 0.1118], ["Ga", 0.1667, 0.3333, 0.1118], ["Ga", 0.3333, 0.6667, 0.1118], ["Ga", 0.3333, 0.1667, 0.1118], ["Ga", 0.5, 0.5, 0.1118], ["Ga", 0.6667, 0.8333, 0.1118], ["Ga", 0.5, 0.0, 0.1118], ["Ga", 0.6667, 0.3333, 0.1118], ["Ga", 0.8333, 0.6667, 0.1118], ["Ga", 0.8333, 0.1667, 0.1118], ["N", 0.1667, 0.6667, 0.1256], ["N", 0.3333, 1.0, 0.1256], ["N", 0.1667, 0.1667, 0.1256], ["N", 0.3333, 0.5, 0.1256], ["N", 0.5, 0.8333, 0.1256], ["N", 0.5, 0.3333, 0.1256], ["N", 0.6667, 0.6667, 0.1256], ["N", 0.8333, 1.0, 0.1256], ["N", 0.6667, 0.1667, 0.1256], ["N", 0.8333, 0.5, 0.1256], ["N", 0.0, 0.8333, 0.1256], ["N", 1.0, 0.3333, 0.1256], ["Ga", 0.1667, 0.6667, 0.1678], ["Ga", 0.3333, 1.0, 0.1678], ["Ga", 0.1667, 0.1667, 0.1678], ["Ga", 0.3333, 0.5, 0.1678], ["Ga", 0.5, 0.8333, 0.1678], ["Ga", 0.5, 0.3333, 0.1678], ["Ga", 0.6667, 0.6667, 0.1678], ["Ga", 0.8333, 1.0, 0.1678], ["Ga", 0.6667, 0.1667, 0.1678], ["Ga", 0.8333, 0.5, 0.1678], ["Ga", 0.0, 0.8333, 0.1678], ["Ga", 1.0, 0.3333, 0.1678], ["N", 0.0, 0.5, 0.1815], ["N", 0.1667, 0.8333, 0.1815], ["N", 0.0, 0.0, 0.1815], ["N", 0.1667, 0.3333, 0.1815], ["N", 0.3333, 0.6667, 0.1815], ["N", 0.3333, 0.1667, 0.1815], ["N", 0.5, 0.5, 0.1815], ["N", 0.6667, 0.8333, 0.1815], ["N", 0.5, 0.0, 0.1815], ["N", 0.6667, 0.3333, 0.1815], ["N", 0.8333, 0.6667, 0.1815], ["N", 0.8333, 0.1667, 0.1815], ["Ga", 0.0, 0.5, 0.2237], ["Ga", 0.1667, 0.8333, 0.2237], ["Ga", 0.0, 0.0, 0.2237], ["Ga", 0.1667, 0.3333, 0.2237], ["Ga", 0.3333, 0.6667, 0.2237], ["Ga", 0.3333, 0.1667, 0.2237], ["Ga", 0.5, 0.5, 0.2237], ["Ga", 0.6667, 0.8333, 0.2237], ["Ga", 0.5, 0.0, 0.2237], ["Ga", 0.6667, 0.3333, 0.2237], ["Ga", 0.8333, 0.6667, 0.2237], ["Ga", 0.8333, 0.1667, 0.2237], ["N", 0.1667, 0.6667, 0.2375], ["N", 0.3333, 1.0, 0.2375], ["N", 0.1667, 0.1667, 0.2375], ["N", 0.3333, 0.5, 0.2375], ["N", 0.5, 0.8333, 0.2375], ["N", 0.5, 0.3333, 0.2375], ["N", 0.6667, 0.6667, 0.2375], ["N", 0.8333, 1.0, 0.2375], ["N", 0.6667, 0.1667, 0.2375], ["N", 0.8333, 0.5, 0.2375], ["N", 0.0, 0.8333, 0.2375], ["N", 1.0, 0.3333, 0.2375], ["H", 0.3333, 1.0, 0.2594], ["H", 0.1667, 0.1667, 0.2594], ["H", 0.3333, 0.5, 0.2594], ["H", 0.5, 0.8333, 0.2594], ["H", 0.6667, 0.6667, 0.2594], ["H", 0.6667, 0.1667, 0.2594], ["H", 0.8333, 0.5, 0.2594], ["H", 0.0, 0.8333, 0.2594], ["H", 1.0, 0.3333, 0.2594], ["O", 0.9852, 0.9809, 0.6425], ["Hf", 0.8178, 0.4981, 0.67], ["O", 0.0166, 0.4136, 0.9054], ["O", 0.5201, 0.0844, 0.7854], ["O", 0.8331, 0.1465, 0.9611], ["O", 0.873, 0.876, 0.9083], ["Hf", 0.8423, 0.9947, 0.6688], ["O", 0.8768, 0.6031, 0.912], ["O", 0.8147, 0.0962, 0.9049], ["O", 0.9824, 0.9617, 0.9605], ["Hf", 0.89, 0.4659, 0.8838], ["Hf", 0.9909, 0.0366, 0.8162], ["O", 0.3157, 0.6649, 0.9596], ["O", 0.3755, 0.7306, 0.7438], ["O", 0.0842, 0.6328, 0.7526], ["Hf", 0.7541, 0.7654, 0.7812], ["Hf", 0.5258, 0.6993, 0.6666], ["O", 0.4323, 0.5305, 0.6952], ["Hf", 0.1742, 0.5019, 0.9398], ["O", 0.176, 0.2427, 0.6926], ["Hf", 0.463, 0.8976, 0.8691], ["O", 0.4802, 0.8163, 0.6936], ["O", 0.4604, 0.4143, 0.8502], ["O", 0.3578, 0.6862, 0.6449], ["O", 0.1897, 0.0703, 0.8259], ["O", 0.9708, 0.4826, 0.6462], ["O", 0.1789, 0.3645, 0.643], ["O", 0.7446, 0.4503, 0.8521], ["O", 0.7194, 0.5974, 0.8046], ["O", 0.8847, 0.1333, 0.7017], ["Hf", 0.089, 0.7987, 0.7722], ["O", 0.3212, 0.1737, 0.958], ["O", 0.3436, 0.2014, 0.6423], ["O", 0.1106, 0.254, 0.8057], ["O", 0.9646, 0.0857, 0.8574], ["O", 0.8212, 0.371, 0.7924], ["O", 0.6779, 0.3352, 0.9608], ["Hf", 0.18, 0.7014, 0.8318], ["O", 0.5135, 0.1964, 0.8407], ["Hf", 0.8256, 0.7456, 0.7167], ["Hf", 0.535, 0.3223, 0.8742], ["O", 0.7025, 0.8115, 0.6942], ["O", 0.9952, 0.3441, 0.7518], ["O", 0.3184, 0.4511, 0.7572], ["Hf", 0.9766, 0.3449, 0.8084], ["O", 0.5025, 0.0299, 0.9615], ["Y", 0.2739, 0.7593, 0.6797], ["O", 0.2392, 0.9956, 0.6845], ["O", 0.8141, 0.9023, 0.7448], ["O", 0.5917, 0.8232, 0.8811], ["Hf", 0.2074, 0.5497, 0.7433], ["Hf", 0.7863, 0.8752, 0.8688], ["O", 0.0141, 0.4872, 0.9613], ["Hf", 0.4646, 0.1481, 0.6705], ["Y", 0.6744, 0.1616, 0.9332], ["Hf", 0.4555, 0.1405, 0.749], ["O", 0.6719, 0.0289, 0.7479], ["O", 0.1752, 0.5462, 0.7011], ["Hf", 0.1718, 0.0883, 0.7152], ["O", 0.9376, 0.3296, 0.8516], ["Hf", 0.5779, 0.8232, 0.7335], ["O", 0.6135, 0.3572, 0.7513], ["O", 0.5649, 0.9803, 0.8336], ["Hf", 0.5166, 0.4498, 0.7242], ["Y", 0.3279, 0.0018, 0.9343], ["O", 0.9728, 0.7029, 0.6934], ["Hf", 0.9819, 0.7949, 0.9342], ["Y", 0.6252, 0.3639, 0.8059], ["Y", 0.86, 0.4588, 0.746], ["Y", 0.466, 0.585, 0.8746], ["Hf", 0.0423, 0.8514, 0.6631], ["O", 0.2318, 0.9816, 0.7483], ["O", 0.081, 0.134, 0.7507], ["O", 0.6806, 0.8544, 0.6417], ["O", 0.3077, 0.4824, 0.9094], ["O", 0.1445, 0.8312, 0.9605], ["O", 0.8164, 0.6549, 0.9616], ["O", 0.772, 0.8913, 0.8196], ["O", 0.4964, 0.5274, 0.6416], ["O", 0.1316, 0.2009, 0.9045], ["O", 0.3292, 0.6923, 0.858], ["Hf", 0.6457, 0.9928, 0.7952], ["O", 0.8615, 0.3999, 0.7001], ["O", 0.9764, 0.9398, 0.6973], ["O", 0.3635, 0.1892, 0.8992], ["O", 0.4938, 0.0172, 0.9033], ["O", 0.0182, 0.6342, 0.8608], ["O", 0.8574, 0.1237, 0.7924], ["O", 0.141, 0.5323, 0.8082], ["O", 0.5376, 0.4594, 0.9063], ["O", 0.1705, 0.8082, 0.642], ["O", 0.3488, 0.246, 0.7368], ["O", 0.4693, 0.3191, 0.6893], ["Y", 0.0152, 0.3463, 0.6773], ["O", 0.5068, 0.4655, 0.9589], ["Hf", 0.9895, 0.2345, 0.8862], ["O", 0.697, 0.337, 0.904], ["Hf", 0.8346, 0.9835, 0.9409], ["O", 0.8642, 0.1576, 0.6453], ["O", 0.6575, 0.3318, 0.6477], ["O", 0.2916, 0.9149, 0.8529], ["O", 0.6734, 0.8431, 0.9597], ["O", 0.4789, 0.0139, 0.6449], ["Hf", 0.2489, 0.2711, 0.7753], ["Hf", 0.6859, 0.4868, 0.937], ["Hf", 0.3366, 0.3594, 0.6651], ["O", 0.5883, 0.8055, 0.7798], ["O", 0.7063, 0.5442, 0.7017], ["O", 0.498, 0.1034, 0.7104], ["O", 0.8807, 0.6886, 0.753], ["O", 0.0049, 0.6877, 0.8088], ["O", 0.1947, 0.3508, 0.9593], ["O", 0.9614, 0.8646, 0.8501], ["Hf", 0.3584, 0.0467, 0.8175], ["O", 0.2608, 0.8493, 0.7984], ["O", 0.8601, 0.6785, 0.6439], ["Y", 0.1529, 0.0384, 0.8752], ["O", 0.6237, 0.6517, 0.7424], ["Hf", 0.3346, 0.3277, 0.9291], ["Hf", 0.8902, 0.1272, 0.7448], ["Hf", 0.8586, 0.66, 0.8391], ["O", 0.7049, 0.6755, 0.8628], ["O", 0.1387, 0.8944, 0.9068], ["O", 0.9712, 0.8924, 0.7876], ["O", 0.3958, 0.2266, 0.7902]]}, "definitions": "The barrier for holes is the channel's valence edge less the insulator's, and that for electrons is the insulator's conduction edge less the channel's. By our own rule, the glass's valence edge passes over one filled level for every 20 anions, which in oxides usually puts it 0.2 to 0.7 eV under the highest, and with nitrogen can put it further. Its conduction edge passes over up to as many empty levels that are spread over fewer than ten atoms.", "run_times": ["r²SCAN and HSE06 on the channel's crystal (4 atoms): 11 s on 16 vCPUs (Intel Xeon).", "melt, quench and vibrations of the glass with PET-MAD, 6 runs (87 atoms): 1,227 to 1,283 s each on 4 vCPUs (AMD EPYC).", "r²SCAN relaxation of the glass in the DFT code, 6 runs (87 atoms): 89 to 566 s each on 16 vCPUs (AMD EPYC, Intel Xeon).", "levels of the glass in the DFT code, once with HSE06 and twice with dielectric-dependent PBE0, 6 runs (87 atoms): 328 to 394 s each on 16 vCPUs (AMD EPYC).", "melt and quench of the insulator on the channel with PET-MAD, 10 runs (293 atoms): 897 to 1,518 s each on 16 vCPUs (AMD EPYC, Intel Xeon).", "r²SCAN relaxation of the stack in the DFT code, 10 runs (383 atoms): 543 to 1,703 s each on 16 vCPUs (Intel Xeon)."]}